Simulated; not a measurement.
{"formula": "Li2PbZrF8", "space_group": "I-4", "property": "effective masses", "method": {"name": "r²SCAN without spin–orbit coupling or phonons, as the bare bands' conductivity masses, averaged over each edge's carriers at 300 K", "program": "The DFT code and BoltzTraP2 26.3.1"}, "notes": ["A carrier's mass is the harmonic mean over directions.", "The distance to the next band is the least at one k-point, among the states within 0.1 eV of the edge.", "A density-of-states mass gives the effective density of states at 300 K, and can lie under the conductivity mass where a band isn't parabolic.", "Spin–orbit coupling on its heavy atoms can change the masses markedly.", "Coordinates of k are in the reciprocal axes of the conventional cell.", "The remaining notes are on the crystal's structure and ground state.", "The gap of a halide in r²SCAN is typically 25 to 35% too narrow, by our tests.", "With spin–orbit coupling a gap in r²SCAN is usually too narrow, so it needn't be nearer the real one than the gap without."], "caution": "Some of these results are doubtful; see the notes after them.", "values": {"electron_mass_mₑ": 25, "electron_masses_by_direction_mₑ": {"in the ab plane": 20, "along c": 43}, "electron_density_of_states_mass_mₑ": 21, "effective_density_of_conduction_states_at_300_K_per_cm3": 2.4e+21, "conduction_bottom_at": "zone-boundary point k = (0.5, 0.5, 0)", "distance_to_the_next_conduction_band_eV": 0.51, "hole_mass_mₑ": 8.1, "hole_masses_by_direction_mₑ": {"in the ab plane": 16, "along c": 4.0}, "hole_density_of_states_mass_mₑ": 9.7, "effective_density_of_valence_states_at_300_K_per_cm3": 7.6e+20, "valence_top_at": "zone-boundary point k = (0, 0, 1)", "distance_to_the_next_valence_band_eV": 1.3}, "structure": {"cell": {"a": 5.179, "c": 11.165}, "sites": [["Li", "2a", 0, 0, 0], ["Li", "2c", 0, 0.5, 0.25], ["Pb", "2b", 0, 0, 0.5], ["Zr", "2d", 0, 0.5, 0.75], ["F", "8g", 0.1268, 0.2825, 0.9067], ["F", "8g", 0.1855, 0.7876, 0.311]], "relaxed_in": "r²SCAN", "starting_structure": "a calculated one, made by putting other elements into a structure from the Materials Project or the Crystallography Open Database and relaxing it with the learned potential PET-OMat"}, "ground_state": {"method": "r²SCAN", "program": "dft", "energy_above_hull_meV_per_atom": 11, "magnetic_order": "none"}, "notes_on_the_results": {"on_the_method": {"known_error": "We have no test on bands as narrow as its electrons' and holes', whose masses depend strongly on the functional, and whose real carriers often hop as small polarons."}}, "run_times": {"this_property": ["r²SCAN single point with band energies, 2 runs (12 atoms, 75 k-points): 9 s (bands at 3 k-points) and 18 s (bands at 67 k-points) on 4 vCPUs (Intel Xeon).", "r²SCAN single point with band energies, 3 runs (12 atoms, 75 k-points): from 12 s (bands at 290 k-points) to 24 s (bands at 320 k-points) on 16 vCPUs, summing to 60 s.", "BoltzTraP2, band interpolation and Boltzmann transport (12 atoms, 2 bands, 320 irreducible k-points): 5 s on 4 vCPUs (AMD EPYC).", "Together these used 18 vCPU-minutes."]}}